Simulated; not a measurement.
{"formula": "Li2CeCu2S4", "space_group": "C2/m", "property": "relaxed structure and formation energy", "method": {"name": "r²SCAN", "program": "dft", "known_error": "On compounds other than oxides and halides in our tests, it missed measured formation enthalpies by 0.06 eV per atom and volumes by 1.6% on average. Its competing phases and elements may have used any of our builds. Put on one zero, their energies agreed within 0.13 meV per atom in nine of ten, but about one magnetic run in fifty ended in another state."}, "notes": ["A learned potential took the relaxation's first steps, and DFT finished it. No distortion of lower symmetry was looked for, except any that an order of spins or orbitals brings, so the crystal may be unstable against one.", "The hull is built from a list of measured and predicted phases of these elements, in the same method. Most of those were relaxed by a learned potential and then loosely by DFT, which in a few left the potential's cell as it was.", "In our tests the cohesive energies of 22 transition metals missed by 0.4 eV per atom on average, and a compound carries its elements' errors in proportion.", "A label such as S1 counts that element's sites, in the structure's order.", "The formation energy is relative to bcc Li, fcc Ce, fcc Cu and orthorhombic S₈.", "Our list of phases has no other structure of this formula, so none was compared.", "r²SCAN leaves the 4f electron of trivalent Ce at the Fermi level, which can make an insulator a metal. A partly filled 4f shell has several states in r²SCAN, and a calculation can end in one that is up to 0.1 eV per atom above the lowest.", "r²SCAN puts Cu's and Ag's filled d levels too high, so such a compound's gap is typically 0.6 to 1.1 eV too narrow, and can close."], "caution": "Some of these results are doubtful; see the notes after them.", "values": {"formation_energy_eV_per_atom": -1.259, "energy_above_hull_meV_per_atom": 41, "cohesive_energy_eV_per_atom": 4.23, "band_gap_eV": 0.44, "gap_is_direct": false, "least_direct_gap_eV": 0.49, "density_g_per_cm3": 3.99, "volume_Å3_per_atom": 18.92, "magnetic_order": "none", "dimensions_of_bonding": 3, "is_polar": false, "nearest_neighbours_Å": {"Cu–S": 2.28, "Li–S": 2.56, "Ce–S": 2.73}, "neighbours": {"Li": "4 S (2 at 2.56 and 2 at 2.68 Å) [LiS₄ square, angles 87 to 95°]", "Ce": "6 S (2 at 2.73 and 4 at 2.74 Å) and 4 Cu at 3.25 Å [CeS₆ octahedron]", "Cu": "4 S (1 at 2.28, 1 at 2.35 and 2 at 2.39 Å), 2 Cu at 2.70 Å, 1 Li at 3.00 Å and 2 Ce at 3.25 Å [CuS₄ tetrahedron, angles 105 to 111°]", "S1": "3 Cu (1 at 2.35 and 2 at 2.39 Å), 2 Li at 2.56 Å and 1 Ce at 2.73 Å", "S2": "1 Cu at 2.28 Å, 2 Li at 2.68 Å and 2 Ce at 2.74 Å"}, "shortest_distances_of_other_pairs_Å": {"Li–Ce": 3.55, "Li–Li": 3.6, "Ce–Ce": 3.79}, "lowest_mixture_of_other_formulas": [{"formula": "CeCuS2", "space_group": "Pnma", "share_of_atoms": 0.444, "formation_energy_eV_per_atom": -1.645, "structure_is_from": "Alexandria"}, {"formula": "Li2S", "space_group": "Fm-3m", "share_of_atoms": 0.333, "formation_energy_eV_per_atom": -1.511, "structure_is_from": "the Materials Project"}, {"formula": "CuS", "space_group": "R-3m", "share_of_atoms": 0.222, "formation_energy_eV_per_atom": -0.293, "structure_is_from": "our own calculations"}], "energy_above_that_mixture_meV_per_atom": 41}, "structure": {"cell": {"a": 13.853, "b": 3.792, "c": 7.558, "beta": 120.94}, "sites": [["Li", "4i", 0.1413, 0, 0.7191], ["Ce", "2a", 0, 0, 0], ["Cu", "4i", 0.325, 0, 0.6189], ["S", "4i", 0.228, 0, 0.257], ["S", "4i", 0.4848, 0, 0.2467]], "relaxed_in": "r²SCAN", "before_relaxation": {"source": "a calculated one from the Alexandria database", "space_group": "C2/m", "cell": {"a": 13.838, "b": 3.802, "c": 7.562, "beta": 120.67}, "sites": [["Li", "4i", 0.1403, 0, 0.7152], ["Ce", "2a", 0, 0, 0], ["Cu", "4i", 0.3262, 0, 0.6191], ["S", "4i", 0.2278, 0, 0.2559], ["S", "4i", 0.4828, 0, 0.2451]]}}, "notes_on_the_results": {"notes": ["With a gap as narrow as this crystal's, r²SCAN can put the wrong valley lowest, as it does in Ge.", "Through its 4 S, Li shares edges with 2 Li, 1 Ce and 1 Cu, and corners with 4 Ce and 6 Cu. Through its 6 S, Ce shares edges with 2 Li, 2 Ce and 4 Cu, and corners with 8 Li and 2 Cu. Through its 4 S, Cu shares edges with 1 Li, 2 Ce and 2 Cu, and corners with 6 Li, 1 Ce and 2 Cu (Cu–S–Cu 105°).", "The CeCuS₂ in the mixture lies 8 meV per atom below a measured form, which is in space group P2_1/c (COD 7222562).", "The CuS in the mixture lies 8 meV per atom below a measured form, which is in space group P6_3/mmc (COD 9009723).", "No moments survive from a start with parallel spins.", "The band gap is indirect, from Γ to a point near k = (0, 0.4, 0). The least direct gap lies at the zone-boundary point k = (1, 0, 0). Here k is in the reciprocal axes of the conventional cell.", "Its Ce comes out tetravalent, with no moment, which is doubtful in a compound without N, O, F or Cl: in our tests Ce was trivalent in all 30 such compounds that had a gap and a measured structure, though most of their formulas ask for that. So the real crystal, if it exists, may have moments on Ce, and then a narrower gap or none, whatever the method's usual error."]}, "run_times": {"relaxation_and_ground_state": ["The learned potential PET-MAD, first guess at the structure, which DFT may not use (9 atoms): 13 s on 4 vCPUs (AMD EPYC).", "r²SCAN single point, 3 runs (9 atoms): from 14 s (48 k-points, spin-polarised) to 26 s (288 k-points) on 4 vCPUs (Intel Xeon), summing to 58 s.", "r²SCAN relaxation (9 atoms, 120 k-points, 6 steps): 14 s on 16 vCPUs (Intel Xeon).", "r²SCAN single point with band energies (9 atoms, 135 k-points, bands at 219 k-points): 6 s on 16 vCPUs (AMD EPYC).", "r²SCAN single point with band energies (9 atoms, 135 k-points, bands at 59 k-points): 16 s on 4 vCPUs (Intel Xeon).", "Together these used 11 vCPU-minutes."]}}